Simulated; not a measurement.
{"formula": "MgCo2", "space_group": "P6_3/mmc", "property": "relaxed structure and formation energy", "method": {"name": "r²SCAN", "program": "dft", "known_error": "On magnetic metals in our tests, it missed measured formation enthalpies by 0.08 eV per atom and volumes by 2% on average. Its competing phases and elements may have used any of our builds. Put on one zero, their energies agreed within 0.13 meV per atom in nine of ten, but about one magnetic run in fifty ended in another state."}, "notes": ["A learned potential took the relaxation's first steps, and DFT finished it. No distortion of lower symmetry was looked for, except any that an order of spins or orbitals brings, so the crystal may be unstable against one.", "The hull is built from a list of measured and predicted phases of these elements, in the same method. Most of those were relaxed by a learned potential and then loosely by DFT, which in a few left the potential's cell as it was.", "In our tests the cohesive energies of 22 transition metals missed by 0.4 eV per atom on average, and a compound carries its elements' errors in proportion.", "The states at the Fermi level are averaged over about 0.1 eV.", "A label such as Mg1 counts that element's sites, in the structure's order.", "A crystal with this formula and space group has been made, but this one began from another, predicted structure, and needn't have the same arrangement of atoms.", "The formation energy is relative to hcp Mg and ferromagnetic fcc Co (lower in r²SCAN than its usual form).", "r²SCAN puts the magnetic metals Cr, Fe and Co too low in energy beside many of their compounds, so one that has been made can seem unstable, most of all where that element is among its competing phases. In our tests, the formation energies of CoSb, Co₂P, Zr₂Co, HfCo₂, FeGe, FeSi and Cr₃Si lay about 0.1 to 0.2 eV per atom above measured ones, but those of Pt's alloys with Cr or Fe (CrPt₃, FePt, FePt₃ and Fe₃Pt) lay about as far below.", "r²SCAN can give a metal moments that are too large, or that the real one lacks, and can choose the wrong order."], "structure": {"cell": {"a": 4.821, "c": 15.735}, "sites": [["Mg", "4e", 0, 0, 0.0936], ["Mg", "4f", "1/3", "2/3", 0.1561], ["Co", "4f", "1/3", "2/3", 0.6281], ["Co", "6g", 0.5, 0, 0], ["Co", "6h", 0.8376, 0.6752, 0.25]], "relaxed_in": "r²SCAN", "before_relaxation": {"source": "a calculated one from the Alexandria database", "space_group": "P6_3/mmc", "cell": {"a": 4.824, "c": 15.842}, "sites": [["Mg", "4e", 0, 0, 0.0933], ["Mg", "4f", "1/3", "2/3", 0.1561], ["Co", "4f", "1/3", "2/3", 0.6283], ["Co", "6g", 0.5, 0, 0], ["Co", "6h", 0.8379, 0.6758, 0.25]]}}, "values": {"formation_energy_eV_per_atom": 0.018, "energy_above_hull_meV_per_atom": 18, "cohesive_energy_eV_per_atom": 3.7, "band_gap_eV": 0.0, "states_at_fermi_level_per_eV_per_atom": 0.61, "unenhanced_sommerfeld_coefficient_mJ_per_K2_per_mol_of_atoms": 1.43, "density_g_per_cm3": 5.96, "volume_Å3_per_atom": 13.2, "magnetic_order": "ferromagnetic", "kind_of_order_is_decided_in_this_method": true, "net_moment_μB_per_formula_unit": 3.21, "dimensions_of_bonding": 3, "is_polar": false, "nearest_neighbours_Å": {"Co–Co": 2.35, "Mg–Co": 2.81}, "neighbours": {"Mg1": "12 Co (3 at 2.81, 6 at 2.82 and 3 at 2.84 Å) and 4 Mg (1 at 2.94 and 3 at 2.95 Å)", "Mg2": "12 Co (6 at 2.82 and 6 at 2.83 Å) and 4 Mg at 2.95 Å", "Co1": "6 Co (3 at 2.39 and 3 at 2.45 Å) and 6 Mg (3 at 2.82 and 3 at 2.84 Å) [icosahedron]", "Co2": "6 Co (4 at 2.41 and 2 at 2.45 Å) and 6 Mg at 2.82 Å [icosahedron]", "Co3": "6 Co (2 at 2.35, 2 at 2.39 and 2 at 2.47 Å) and 6 Mg (2 at 2.81 and 4 at 2.83 Å) [icosahedron]"}, "lowest_mixture_of_other_formulas": [{"formula": "Co", "share_of_atoms": 0.667}, {"formula": "Mg", "share_of_atoms": 0.333}], "energy_above_that_mixture_meV_per_atom": 18}, "notes_on_the_results": {"notes": ["Another structure of this formula, one from the Materials Project in space group P6_3/mmc too but with its atoms arranged differently, lies 6 meV per atom above the crystal.", "The relaxed crystal is itself among the listed phases."]}, "run_times": {"relaxation_and_ground_state": ["The learned potential PET-OMat, first guess at the structure, which DFT may not use (24 atoms): 14 s on 4 vCPUs (AMD EPYC).", "r²SCAN single point, 2 runs (24 atoms): 31 s (192 k-points, light settings) and 51 s (50 k-points, spin-polarised) on 4 vCPUs (Intel Xeon).", "r²SCAN single point, 15 runs (spin-polarised): from 17 s (24 atoms, 256 k-points, light settings) to 5.7 min (24 atoms, 192 k-points, light settings) on 16 vCPUs, summing to 24 min.", "r²SCAN relaxation, 4 runs (24 atoms, 192 k-points, spin-polarised): from 48 s (5 steps) to 2.1 min (7 steps) on 16 vCPUs (Intel Xeon), summing to 5.0 min.", "r²SCAN single point, with its SCF unconverged, 2 runs (24 atoms, 192 k-points, spin-polarised, light settings): 4.4 to 5.5 min each on 16 vCPUs (Intel Xeon).", "r²SCAN single point, 2 runs (24 atoms, 192 k-points, spin-polarised, light settings): 6.0 to 7.2 min each on 32 vCPUs (Intel Xeon).", "r²SCAN single point with band energies (24 atoms, 400 k-points, bands at 90 k-points, spin-polarised): 60 s on 16 vCPUs (Intel Xeon).", "Together these used 18 vCPU-hours."]}}